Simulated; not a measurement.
{"formula": "Ba3Mn2WO9", "space_group": "P-3m1", "property": "Bader charges", "method": {"name": "r²SCAN+U (U = 1.7 eV on Mn and 3 eV on W), with Bader's analysis of the density", "program": "our DFT code", "known_error": "In our tests on over 100 crystals, our DFT code's and VASP's mean charges of an element differed by 0.01 e in the median, and by about 0.3 e at most, in perchlorates, where our DFT code's match a calculation with all the electrons."}, "notes": ["A Bader charge is not an oxidation state: in a salt it's usually smaller, and in an alloy it also counts how the atoms share the space.", "Our own script averages the atoms' charges, and gives any maximum of the density on a bond between two like atoms of a non-metal or metalloid to those atoms.", "Electrons between the atoms, as in an electride, count as an atom's unless the density has a maximum there.", "The values leave out spin–orbit coupling.", "The remaining notes are on the crystal's structure and ground state.", "r²SCAN+U can choose the wrong magnetic order, or give one to a crystal that really has none."], "caution": "The crystal's structure or ground state is in some doubt; see the notes after the results.", "structure": {"cell": {"a": 5.703, "c": 7.02}, "sites": [["Ba", "1a", 0, 0, 0], ["Ba", "2d", "1/3", "2/3", 0.324], ["Mn", "2d", "1/3", "2/3", 0.8448], ["W", "1b", 0, 0, 0.5], ["O", "3e", 0.5, 0, 0], ["O", "6i", 0.1597, 0.8403, 0.6581]], "relaxed_in": "r²SCAN+U (U = 1.7 eV on Mn and 3 eV on W)", "starting_structure": "a calculated one from the Alexandria database"}, "values": {"mean_charges_e": {"Ba": 1.59, "Mn": 1.79, "W": 3.14, "O": -1.28}, "mean_basin_volumes_Å3": {"Ba": 20.8, "Mn": 8.1, "W": 8.4, "O": 12.3}}, "ground_state": {"method": "r²SCAN+U", "program": "our DFT code", "energy_above_hull_meV_per_atom": 10, "magnetic_order": "ferromagnetic", "kind_of_order_is_decided_in_this_method": false}, "notes_on_the_results": {"notes": ["The remaining notes are on the crystal's structure and ground state.", "The Mn ions lie on a symmetry axis and, by a rough count from the net moment, may have their d level partly filled, and no run started from a Jahn–Teller distortion that alternates from ion to ion. So r²SCAN+U could have missed a gap that needs such a distortion, or an order of the orbitals or charges.", "The crystal comes out as a metal with its U, which suits insulators: a U favours moments, and an order of charges or orbitals that would open a gap can be missed."]}, "run_times": {"this_property": ["Our DFT code, r²SCAN+U single point with Bader charges (15 atoms, 525 k-points, spin-polarised): 30 s on 16 vCPUs (AMD EPYC)."]}}